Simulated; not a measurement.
{"formula": "SrCN2", "space_group": "Pnma", "property": "effective masses", "method": {"name": "r²SCAN without spin–orbit coupling or phonons, as the bare bands' conductivity masses, averaged over each edge's carriers at 300 K", "program": "The DFT code and BoltzTraP2 26.3.1", "known_error": "In our tests against HSE06 with spin–orbit coupling, r²SCAN's mean masses were 8% off for the electrons of 12 semiconductors and 13% off for the holes of nine, which were mostly too light."}, "notes": ["A carrier's mass is the harmonic mean over directions.", "The distance to the next band is the least at one k-point, among the states within 0.1 eV of the edge.", "Coordinates of k are in the reciprocal axes of the conventional cell.", "The remaining notes are on the crystal's structure and ground state.", "The gap in r²SCAN is typically 20 to 30% too narrow, by our tests."], "structure": {"cell": {"a": 12.448, "b": 3.966, "c": 5.401}, "sites": [["Sr", "4c", 0.1308, 0.25, 0.1131], ["C", "4c", 0.377, 0.25, 0.1143], ["N", "4c", 0.3274, 0.25, 0.9168], ["N", "4c", 0.4234, 0.25, 0.3151]], "relaxed_in": "r²SCAN", "starting_structure": "a calculated one from the Materials Project"}, "values": {"electron_mass_mₑ": 0.66, "electron_masses_by_direction_mₑ": {"along b": 0.52, "along c": 0.66, "along a": 0.93}, "electron_density_of_states_mass_mₑ": 0.68, "effective_density_of_conduction_states_at_300_K_per_cm3": 1.4e+19, "conduction_bottom_at": "Γ", "distance_to_the_next_conduction_band_eV": 0.36, "hole_mass_mₑ": 1.5, "hole_masses_by_direction_mₑ": {"along c": 0.89, "along b": 1.3, "along a": 38}, "hole_density_of_states_mass_mₑ": 3.5, "effective_density_of_valence_states_at_300_K_per_cm3": 1.6e+20, "valence_top_at": "zone-boundary point k = (0, 0, 0.5)", "distance_to_the_next_valence_band_eV": 0.0}, "ground_state": {"method": "r²SCAN", "program": "dft", "energy_above_hull_meV_per_atom": 0, "magnetic_order": "none"}, "notes_on_the_results": {"notes": ["Two bands meet at the valence top."]}, "run_times": {"this_property": ["r²SCAN single point with band energies, 5 runs (16 atoms, 40 k-points): from 5 s (bands at 50 k-points) to 11 s (bands at 320 k-points) on 16 vCPUs, summing to 42 s.", "r²SCAN single point with band energies (16 atoms, 40 k-points, bands at 33 k-points): 8 s on 4 vCPUs (AMD EPYC).", "BoltzTraP2, band interpolation and Boltzmann transport (16 atoms, 10 bands, 551 irreducible k-points): 20 s on 4 vCPUs (AMD EPYC).", "Together these used 13 vCPU-minutes."]}}